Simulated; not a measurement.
{"formula": "Sr4Fe4O11", "space_group": "Cmmm", "property": "relaxed structure and formation energy", "method": {"name": "r²SCAN+U (U = 2.5 eV on Fe)", "program": "dft", "known_error": "On oxides and halides with a U in our tests, it missed measured formation enthalpies by 0.03 eV per atom and volumes by 1% on average. Its competing phases and elements may have used any of our builds. Put on one zero, their energies agreed within 0.13 meV per atom in nine of ten, but about one magnetic run in fifty ended in another state."}, "notes": ["A learned potential took the relaxation's first steps, and DFT finished it. No distortion of lower symmetry was looked for, except any that an order of spins or orbitals brings, so the crystal may be unstable against one.", "The hull is built from a list of measured and predicted phases of these elements, in the same method. Most of those were relaxed by a learned potential and then loosely by DFT, which in a few left the potential's cell as it was.", "The energies of the metals with a U, and of O₂, F₂ and Cl₂, each have a shift that is fitted to measured formation enthalpies.", "A label such as Sr1 counts that element's sites, in the structure's order.", "The formation energy is relative to fcc Sr (ferromagnetic in r²SCAN, unlike the real metal; the moments lower that metal by about 8 meV per Sr atom), Fe's fitted energy and O₂'s fitted energy.", "Its gap is called direct or indirect in the zone of the magnetic cell, which is twice as large as the crystal's primitive cell and folds its bands.", "In our tests on oxides, the gap in r²SCAN with a U missed measured ones by 0.5 eV on average, and was about as often too wide as too narrow.", "r²SCAN+U can choose the wrong magnetic order, or give one to a crystal that really has none."], "caution": "Some of these results are doubtful; see the notes after them.", "values": {"formation_energy_eV_per_atom": -2.33, "energy_above_hull_meV_per_atom": 0, "band_gap_eV": 0.82, "gap_is_direct": false, "least_direct_gap_eV": 1.02, "density_g_per_cm3": 5.37, "volume_Å3_per_atom": 12.19, "magnetic_order": "antiferromagnetic", "kind_of_order_is_decided_in_this_method": true, "net_moment_μB_per_formula_unit": 0.0, "dimensions_of_bonding": 3, "is_polar": false, "nearest_neighbours_Å": {"Fe–O": 1.86, "Sr–O": 2.52}, "neighbours": {"Sr1": "10 O (8 at 2.60 and 2 at 2.98 Å)", "Sr2": "12 O (2 at 2.52, 2 at 2.74 and 8 at 2.88 Å) [SrO₁₂ cuboctahedron]", "Sr3": "11 O at 2.64 to 2.83 Å", "Fe1": "6 O (2 at 1.94 and 4 at 2.04 Å) [FeO₆ octahedron]", "Fe2": "5 O (4 at 1.86 and 1 at 1.90 Å) [FeO₅ square pyramid]", "O1, O2 and O3": "2 Fe at 1.86 to 2.04 Å (166 to 180° apart) and 4 Sr at 2.52 to 2.98 Å"}, "shortest_distances_of_other_pairs_Å": {"Sr–Fe": 3.26, "Fe–Fe": 3.8, "Sr–Sr": 3.81}, "lowest_mixture_of_other_formulas": [{"formula": "SrFeO3", "space_group": "Pm-3m", "share_of_atoms": 0.526, "formation_energy_eV_per_atom": -2.236, "structure_is_from": "the Materials Project"}, {"formula": "Sr2Fe2O5", "space_group": "Ima2", "share_of_atoms": 0.474, "formation_energy_eV_per_atom": -2.415}], "energy_above_that_mixture_meV_per_atom": -9}, "measured": ["Measured at an unlisted temperature: a = 7.702 Å, b = 10.974 Å and c = 5.473 Å (Hodges et al., Journal of Solid State Chemistry 151, 190, 2000; COD 1521171). The relaxed volume is 0.2% larger. In the measured cell, the relaxed fractional coordinates put every atom within 0.02 Å of its measured place.", "The measured magnetic order is antiferromagnetic, with only the Fe³⁺ sites ordered, at 4 K, by Mössbauer spectroscopy, on a powder (Adler et al., arXiv:cond-mat/0512510, 2005).", "The measured ordered moment of its Fe atoms is 3.55 μB, the largest, as the other Fe site stays paramagnetic (quoted by Reehuis et al., arXiv:1207.0921, 2012).", "The measured Néel temperature is about 230 K, for the Fe³⁺ sites alone, by magnetic susceptibility, on a single crystal (Adler et al., arXiv:cond-mat/0512510, 2005).", "A real order can be non-collinear, or repeat over a longer distance than any of the few arrangements that are calculated.", "An ordered moment that is measured by neutrons includes the orbital part, and in an antiferromagnet is lowered by zero-point fluctuations of the spins, while a calculated one is the spin within a sphere.", "Measured: volume 12.17 Å³/atom (diffraction)."], "structure": {"cell": {"a": 7.689, "b": 10.996, "c": 5.48}, "sites": [["Sr", "2a", 0, 0, 0], ["Sr", "2b", 0.5, 0, 0], ["Sr", "4j", 0, 0.2589, 0.5], ["Fe", "4e", 0.25, 0.25, 0], ["Fe", "4h", 0.2529, 0, 0.5], ["O", "2c", 0.5, 0, 0.5], ["O", "4i", 0, 0.271, 0], ["O", "16r", 0.2237, 0.1195, 0.2628]], "relaxed_in": "r²SCAN+U (U = 2.5 eV on Fe)", "before_relaxation": {"source": "a measured one from the Crystallography Open Database", "space_group": "Cmmm", "cell": {"a": 7.702, "b": 10.974, "c": 5.473}, "sites": [["Sr", "2a", 0, 0, 0], ["Sr", "2b", 0.5, 0, 0], ["Sr", "4j", 0, 0.2588, 0.5], ["Fe", "4e", 0.25, 0.25, 0], ["Fe", "4h", 0.253, 0, 0.5], ["O", "2c", 0.5, 0, 0.5], ["O", "4i", 0, 0.2695, 0], ["O", "16r", 0.2239, 0.1196, 0.2641]]}}, "notes_on_the_results": {"notes": ["Through its 10 O, Sr1 shares faces with 6 Sr and 4 Fe, edges with 4 Fe, and corners with 10 Sr. Through its 12 O, Sr2 shares faces with 6 Sr and 8 Fe, and corners with 12 Sr. Through its 11 O, Sr3 shares faces with 6 Sr and 6 Fe, edges with 2 Fe, and corners with 11 Sr. Through its 6 O, Fe1 shares faces with 8 Sr, and corners with 6 Fe (Fe–O–Fe 166 to 167°). Through its 5 O, Fe2 shares faces with 4 Sr, edges with 4 Sr, and corners with 5 Fe (Fe–O–Fe 167 to 180°).", "Another structure of this formula, one from the Materials Project in space group Pnnm, lies 26 meV per atom above the crystal.", "The relaxed crystal is itself among the listed phases, one from the Materials Project, and the Materials Project or the COD lists a sample in its space group.", "Occupations of the d shells' natural orbitals, out of 1 for each spin, with U = 2.5 eV on Fe: Fe1, majority 1.00 × 3, 0.97, 0.96 and minority 0.29, 0.21, 0.13 × 2, 0.12; Fe2, majority 1.00 × 3, 0.97, 0.74 and minority 0.34, 0.32, 0.18 × 3.", "The electrons with a U may settle in several states, and this is the lowest that a search found in this cell."]}, "run_times": {"relaxation_and_ground_state": ["r²SCAN+U single point, 6 runs: from 12 s (19 atoms, 120 k-points, light settings) to 21 s (38 atoms, 12 k-points, spin-polarised, light settings) on 4 vCPUs (AMD EPYC), summing to 95 s.", "r²SCAN+U single point, 20 runs (spin-polarised): from 7 s (19 atoms, 144 k-points, light settings) to 32 s (38 atoms, 60 k-points, light settings) on 16 vCPUs, summing to 5.8 min.", "r²SCAN+U search for the lowest filling of the orbitals, 2 runs (spin-polarised, light settings): 32 s (38 atoms, 8 k-points) and 2.0 min (19 atoms, 3×3×3 k-mesh) on 4 vCPUs (AMD EPYC).", "r²SCAN+U relaxation, 4 runs (spin-polarised): from 26 s to 48 s (both of those: 19 atoms, 192 k-points, 6 steps) on 16 vCPUs (AMD EPYC), summing to 2.1 min.", "r²SCAN+U single point with band energies, 2 runs (38 atoms, 96 k-points, spin-polarised): 42 s (bands at 35 k-points) and 61 s (bands at 80 k-points) on 16 vCPUs (AMD EPYC).", "Together these used 2.9 vCPU-hours."]}}